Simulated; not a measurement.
{"material": "amorphous SiO₂/largely crystalline HfO₂ with an oxide layer of 50% Nd and 50% P", "family": "dipole layers between amorphous silica and largely crystalline hafnia", "design": {"dopant": "Nd", "codopant": "P", "share": 50}, "added_cations_1e14_per_cm2": {"Nd": 3.63, "P": 3.63}, "method": "Learned potentials made this structure. NEP89 quenched the two films, and PET-MAD relaxed them, and then, with every mass set to 25 u, melted the middle of the stack at 5000 K, held it at 3200 K for 4.5 ps, cooled it to 1400 K in 9 ps and then to 100 K, and relaxed it. r²SCAN in our DFT code at 500 eV (PAW, Γ point, dipole correction) then relaxed it for up to 12 steps, towards 0.12 eV/Å. Atoms tagged 0 stayed where the potentials put them, and those tagged 2 moved as one body. The undoped stacks' and crystalline oxides' values were calculated beforehand in our DFT code, with the same PAW files. A threshold shift is the vacuum step of a blank, which is the same stack with a layer of HfO₂, less this stack's. The learned potential is poor for open 4f shells, so it melted La in place of Nd, and only the DFT relaxation tells the two apart. There Nd is trivalent, with its 4f electrons held in the core, so their levels are left out of the gap. In trials with P alone, no chain of bonds joined the silica to the hafnia in 3 of 16 cells. The shift of such a cell is that of two separate faces with the oxide between them, and not of a bonded gate stack.", "check_against_measurements": "This method missed its check: for six elements, differences between mean shifts were 0.32 V off, where 0.25 was allowed and predicting no change gives 0.44. That supports a large change's direction, and not its size. The other quantities are unchecked. No measured shift was compared for Nd. No measured shift was compared for P.", "limits": "There is no silicon channel, gate metal or fixed charge, and the layer was put at the interface by hand. The potentials have no explicit long-range electrostatics. PET-MAD's energies favour large dipoles more than r²SCAN's do, so it probably exaggerates differences between layers. The slab's free faces can set its gap. The melt's height is fixed by an assumed volume for each oxide, which the added thickness mostly repeats.", "note": "This is one small glass. Its step scatters from glass to glass by 0.6 to 1.2 V, depending on the layer, so only the mean of many is a prediction. A state's shares are as our DFT code divides it among the atoms, and another division would give other shares.", "caution": "Some of these results are doubtful; see the notes after them.", "zero_of_the_shifts": "The blank only adds HfO₂ to HfO₂, which should shift nothing, yet its vacuum step lies 0.26 ± 0.05 V from that of the stack with no layer, for an unknown cause. So the zero of these shifts is unsure by about that much, and those from the blank were mostly more negative than the measured ones.", "threshold_shift_of_all_cells_V": {"mean": -0.519, "standard_error": 0.081, "cells": 128, "mean_from_the_stack_with_no_layer": -0.254}, "r2SCAN": {"vacuum_step_hafnia_less_silica_eV": -1.588, "slab_gap_eV": 4.137, "highest_filled_state_shares": {"Si": 0.0, "O": 0.94, "Hf": 0.0, "P": 0.0, "Nd": 0.05}, "lowest_empty_state_shares": {"Si": 0.0, "O": 0.4, "Hf": 0.6, "P": 0.0, "Nd": 0.0}, "threshold_shift_V": -0.028, "largest_force_left_eV_per_angstrom": 0.067, "dopants": {"Nd": {"effective_coordination_number": 5.16, "oxygen_bond_angstrom": 2.375, "share_of_its_oxygens_on_Si": 0.16, "share_of_its_oxygens_on_Hf": 0.37}, "P": {"effective_coordination_number": 3.95, "oxygen_bond_angstrom": 1.542, "share_of_its_oxygens_on_Si": 0.0, "share_of_its_oxygens_on_Hf": 0.5}}, "Si_O_Si_bridges": 47, "oxygens_on_one_Si": 2, "O_O_bonds": 0}, "structure_from_the_learned_potentials": {"cell_angstrom": [10.5, 10.5, 30.0], "elements": "Si O Si O O O O O O Si O O O O Si Si O Si O Si O O O O Si O Si Si O O Si O O Si Si Si O O O Si O Si O O O Si Si Si Si O O O O O O O O O O O Si Si O O Si O O Si O O O O Hf O O O O O O O O O O O Hf Hf Hf O Hf O O O O O Hf Hf O O Hf O Hf O O O Hf O O O O Hf Hf O O Hf O O O O Hf Hf O O Hf Hf O O Hf O O Hf O O O Hf Hf O O O Hf O Hf O Hf O O O O O P O Nd O O Nd O O O P O O Nd P O P Nd O O O", "tags": "111010101100101011100001100001100000100110101101111001101110001000011100111121222112111212221112212122221211222122212111211211122111122112212222111111111111111111111111", "positions_angstrom": [[5.152, 9.522, 11.487], [9.149, 10.241, 12.287], [2.457, 8.864, 11.498], [9.895, 1.526, 6.23], [7.688, 4.388, 13.078], [2.95, 8.216, 5.508], [3.904, 8.839, 12.274], [3.954, 6.67, 8.933], [5.972, 2.592, 12.388], [9.745, 1.178, 11.83], [7.539, 0.433, 5.462], [5.524, 9.154, 5.433], [1.494, 7.608, 11.795], [8.316, 4.594, 7.874], [7.938, 9.453, 11.56], [4.426, 3.384, 8.756], [1.906, 2.186, 10.56], [7.226, 4.714, 9.062], [10.204, 1.032, 10.261], [0.412, 2.685, 6.773], [1.203, 8.597, 7.42], [1.874, 0.763, 8.398], [1.94, 2.366, 6.357], [7.659, 6.218, 9.623], [8.899, 6.942, 10.404], [10.326, 4.081, 6.208], [7.068, 9.426, 5.903], [8.041, 10.284, 8.503], [0.317, 2.795, 8.402], [5.359, 8.623, 10.134], [1.96, 1.432, 12.012], [9.375, 7.399, 7.454], [2.1, 6.208, 7.002], [9.219, 7.242, 5.836], [4.06, 9.236, 6.163], [2.875, 1.327, 7.208], [0.512, 1.728, 12.726], [3.12, 4.274, 8.428], [8.546, 5.795, 5.511], [7.382, 3.313, 11.935], [6.523, 9.592, 12.334], [1.636, 7.568, 6.23], [8.231, 7.878, 11.531], [5.764, 4.244, 8.403], [7.355, 3.794, 10.388], [4.658, 2.058, 11.601], [8.265, 1.59, 6.339], [4.121, 8.26, 9.158], [1.073, 6.091, 11.258], [4.499, 3.03, 10.327], [7.729, 10.09, 10.062], [0.289, 7.352, 5.303], [3.415, 0.221, 6.164], [9.894, 5.915, 11.175], [2.787, 8.827, 9.897], [9.588, 9.929, 8.167], [8.572, 2.233, 11.999], [4.82, 0.546, 11.04], [2.31, 1.016, 15.45], [7.849, 1.303, 7.917], [10.303, 8.498, 8.217], [2.657, 5.803, 8.477], [1.595, 5.913, 9.716], [7.112, 9.356, 7.535], [8.732, 4.411, 6.33], [4.313, 8.902, 7.714], [8.168, 8.371, 5.302], [0.926, 1.668, 9.386], [1.847, 10.315, 11.843], [10.03, 7.93, 9.709], [4.19, 2.051, 7.853], [7.878, 3.098, 5.837], [4.168, 9.888, 19.056], [3.97, 3.221, 20.457], [0.769, 5.968, 21.093], [1.553, 3.003, 18.71], [0.751, 4.292, 24.697], [2.431, 5.712, 19.155], [4.253, 4.292, 24.697], [0.752, 9.541, 24.698], [9.504, 1.882, 22.688], [4.346, 0.669, 20.95], [7.261, 3.136, 17.655], [7.752, 9.54, 24.697], [8.1, 9.454, 18.454], [4.454, 4.847, 19.364], [6.119, 7.562, 20.491], [4.254, 9.54, 24.697], [2.544, 7.27, 20.563], [6.003, 9.858, 22.878], [6.001, 1.884, 22.688], [9.504, 9.857, 22.877], [7.974, 8.541, 20.384], [6.092, 9.132, 18.948], [0.636, 4.537, 19.62], [2.502, 8.39, 24.268], [4.249, 7.1, 24.635], [9.546, 0.445, 19.103], [9.504, 3.141, 24.27], [4.25, 4.302, 17.424], [4.253, 5.725, 23.167], [7.755, 4.291, 24.698], [7.755, 7.099, 24.638], [4.254, 1.85, 24.644], [9.621, 7.315, 20.499], [2.502, 4.609, 22.879], [2.146, 8.935, 15.446], [4.42, 4.584, 14.975], [9.504, 4.605, 22.875], [6.003, 3.14, 24.271], [9.504, 8.389, 24.269], [7.653, 1.158, 20.961], [0.753, 7.099, 24.642], [4.254, 0.478, 23.172], [2.497, 7.136, 22.684], [9.884, 6.683, 15.972], [0.754, 1.85, 24.643], [2.074, 4.521, 16.077], [7.792, 4.892, 19.026], [0.822, 9.876, 19.312], [2.505, 1.888, 22.689], [4.264, 8.471, 20.592], [9.535, 1.842, 20.582], [2.503, 3.142, 24.272], [0.719, 0.66, 21.03], [2.468, 8.495, 18.851], [2.354, 2.055, 20.536], [6.004, 4.608, 22.879], [6.004, 7.133, 22.686], [5.826, 2.032, 20.595], [7.845, 6.001, 20.902], [0.727, 3.206, 21.102], [6.29, 3.864, 19.962], [7.754, 0.475, 23.17], [0.752, 5.727, 23.168], [9.232, 3.474, 19.481], [4.255, 6.003, 21.047], [7.753, 1.849, 24.64], [0.754, 0.478, 23.171], [9.705, 5.89, 19.008], [7.755, 5.724, 23.168], [9.506, 7.133, 22.686], [6.003, 8.39, 24.268], [2.504, 9.861, 22.88], [7.574, 0.609, 17.368], [9.728, 3.525, 15.313], [5.989, 6.216, 19.023], [0.828, 8.47, 20.828], [3.56, 4.966, 16.171], [9.938, 8.445, 18.679], [6.652, 4.129, 15.277], [3.676, 10.094, 17.065], [1.335, 5.085, 12.454], [0.801, 2.482, 16.454], [3.547, 6.477, 16.407], [7.827, 5.629, 17.098], [1.093, 10.292, 17.21], [6.567, 1.77, 17.375], [7.986, 8.142, 16.855], [5.896, 1.946, 16.04], [1.488, 7.282, 16.933], [8.353, 6.802, 16.191], [2.511, 0.574, 19.237], [2.364, 10.217, 16.242], [9.923, 5.097, 13.82], [7.718, 6.468, 14.851], [3.36, 1.987, 12.603], [5.589, 1.412, 18.591]]}, "structure_after_r2SCAN": {"cell_angstrom": [10.5, 10.5, 30.0], "elements": "Si O Si O O O O O O Si O O O O Si Si O Si O Si O O O O Si O Si Si O O Si O O Si Si Si O O O Si O Si O O O Si Si Si Si O O O O O O O O O O O Si Si O O Si O O Si O O O O Hf O O O O O O O O O O O Hf Hf Hf O Hf O O O O O Hf Hf O O Hf O Hf O O O Hf O O O O Hf Hf O O Hf O O O O Hf Hf O O Hf Hf O O Hf O O Hf O O O Hf Hf O O O Hf O Hf O Hf O O O O O P O Nd O O Nd O O O P O O Nd P O P Nd O O O", "tags": "111010101100101011100001100001100000100110101101111001101110001000011100111121222112111212221112212122221211222122212111211211122111122112212222111111111111111111111111", "positions_angstrom": [[5.17, 9.526, 11.492], [9.212, 10.152, 12.27], [2.473, 8.869, 11.501], [9.895, 1.526, 6.23], [7.816, 4.31, 12.977], [2.95, 8.216, 5.508], [3.92, 8.839, 12.272], [3.954, 6.67, 8.933], [5.974, 2.636, 12.372], [9.764, 1.103, 11.799], [7.539, 0.433, 5.462], [5.524, 9.154, 5.433], [1.501, 7.615, 11.791], [8.316, 4.594, 7.874], [7.952, 9.427, 11.556], [4.426, 3.384, 8.756], [1.909, 2.187, 10.553], [7.226, 4.694, 9.054], [10.23, 0.983, 10.237], [0.412, 2.685, 6.773], [1.203, 8.597, 7.42], [1.874, 0.763, 8.398], [1.94, 2.366, 6.357], [7.654, 6.188, 9.634], [8.899, 6.928, 10.388], [10.326, 4.081, 6.208], [7.068, 9.426, 5.903], [8.041, 10.284, 8.503], [0.317, 2.795, 8.402], [5.366, 8.632, 10.132], [1.969, 1.44, 12.012], [9.375, 7.399, 7.454], [2.1, 6.208, 7.002], [9.219, 7.242, 5.836], [4.06, 9.236, 6.163], [2.875, 1.327, 7.208], [0.497, 1.731, 12.686], [3.12, 4.274, 8.428], [8.546, 5.795, 5.511], [7.418, 3.229, 11.865], [6.544, 9.591, 12.336], [1.636, 7.568, 6.23], [8.21, 7.848, 11.509], [5.764, 4.244, 8.403], [7.405, 3.725, 10.333], [4.666, 2.073, 11.591], [8.265, 1.59, 6.339], [4.126, 8.261, 9.16], [1.096, 6.103, 11.234], [4.508, 3.036, 10.318], [7.737, 10.083, 10.064], [0.289, 7.352, 5.303], [3.415, 0.221, 6.164], [9.912, 5.914, 11.156], [2.795, 8.829, 9.9], [9.588, 9.929, 8.167], [8.506, 2.061, 11.926], [4.839, 0.555, 11.054], [2.345, 0.97, 14.808], [7.849, 1.303, 7.917], [10.303, 8.498, 8.217], [2.657, 5.803, 8.477], [1.581, 5.934, 9.688], [7.112, 9.356, 7.535], [8.732, 4.411, 6.33], [4.313, 8.902, 7.714], [8.168, 8.371, 5.302], [0.933, 1.666, 9.382], [1.87, 10.323, 11.843], [10.027, 7.925, 9.705], [4.19, 2.051, 7.853], [7.878, 3.098, 5.837], [4.197, 10.049, 18.51], [4.0, 3.436, 20.002], [0.794, 6.176, 20.639], [1.616, 3.181, 18.282], [0.775, 4.546, 24.247], [2.447, 5.905, 18.714], [4.276, 4.546, 24.248], [0.776, 9.795, 24.248], [9.528, 2.137, 22.238], [4.35, 0.922, 20.553], [7.238, 3.254, 17.244], [7.776, 9.794, 24.247], [8.132, 9.609, 17.973], [4.493, 5.064, 18.945], [6.135, 7.781, 20.03], [4.278, 9.795, 24.248], [2.555, 7.495, 20.105], [6.027, 10.112, 22.428], [6.025, 2.139, 22.238], [9.528, 10.112, 22.427], [8.013, 8.733, 19.902], [6.124, 9.294, 18.478], [0.646, 4.694, 19.202], [2.526, 8.644, 23.818], [4.273, 7.354, 24.185], [9.527, 0.594, 18.685], [9.527, 3.395, 23.82], [4.406, 4.54, 16.968], [4.277, 5.98, 22.718], [7.779, 4.545, 24.248], [7.779, 7.353, 24.188], [4.278, 2.105, 24.195], [9.661, 7.523, 20.04], [2.526, 4.864, 22.429], [1.945, 8.956, 15.19], [4.521, 4.988, 14.553], [9.528, 4.859, 22.425], [6.027, 3.394, 23.821], [9.528, 8.644, 23.819], [7.668, 1.349, 20.532], [0.777, 7.353, 24.192], [4.278, 0.733, 22.722], [2.521, 7.39, 22.234], [9.929, 6.762, 15.62], [0.778, 2.104, 24.194], [2.214, 4.909, 15.718], [7.819, 5.074, 18.629], [0.844, 10.089, 18.834], [2.528, 2.142, 22.24], [4.267, 8.695, 20.097], [9.548, 2.011, 20.134], [2.527, 3.396, 23.822], [0.751, 0.871, 20.564], [2.437, 8.663, 18.361], [2.411, 2.235, 20.088], [6.028, 4.862, 22.43], [6.028, 7.388, 22.236], [5.842, 2.222, 20.15], [7.876, 6.216, 20.472], [0.774, 3.399, 20.672], [6.314, 4.062, 19.551], [7.778, 0.73, 22.72], [0.776, 5.982, 22.718], [9.242, 3.667, 19.1], [4.286, 6.245, 20.594], [7.777, 2.103, 24.19], [0.778, 0.732, 22.721], [9.734, 6.074, 18.571], [7.779, 5.979, 22.718], [9.53, 7.387, 22.236], [6.027, 8.645, 23.818], [2.528, 10.116, 22.431], [7.523, 0.73, 16.902], [9.986, 3.605, 15.164], [6.036, 6.413, 18.594], [0.849, 8.692, 20.379], [3.714, 5.338, 15.788], [10.007, 8.617, 18.194], [6.629, 4.279, 15.0], [3.658, 10.211, 16.558], [1.372, 5.079, 12.409], [1.251, 2.692, 15.972], [3.713, 6.81, 16.15], [7.832, 5.737, 16.677], [1.138, 10.692, 16.782], [6.537, 1.903, 16.935], [8.007, 8.244, 16.421], [5.837, 2.109, 15.619], [1.502, 7.27, 16.636], [8.393, 6.909, 15.783], [2.582, 0.724, 18.82], [2.31, 10.306, 15.779], [9.928, 5.17, 13.662], [7.804, 6.554, 14.432], [3.364, 2.046, 12.572], [5.555, 1.54, 18.154]]}, "notes_on_the_results": {"known_limit": "Where our DFT code holds a lanthanide's 4f shell in the core, it uses pslibrary's PAW files with an added f projector. That projector was set by agreement with VASP, so a repeat in VASP isn't wholly independent. "}, "run_times": ["melt and quench of 2 cells with the learned potential PET-MAD, 64 runs (168 atoms): 2,090 to 5,038 s each on 4 vCPUs (AMD EPYC, Intel Xeon).", "r²SCAN relaxation in our DFT code, 128 runs (168 atoms): 156 to 801 s each on 16 vCPUs (AMD EPYC, Intel Xeon).", "HSE06 single point in our DFT code, 4 runs (168 atoms): 459 to 855 s each on 16 vCPUs (AMD EPYC, Intel Xeon)."]}